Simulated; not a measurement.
{"formula": "Ca2FeB10", "space_group": "Pbam", "property": "Bader charges", "method": {"name": "r²SCAN, with Bader's analysis of the density", "program": "our DFT code", "known_error": "In our tests on over 100 crystals, our DFT code's and VASP's mean charges of an element differed by 0.01 e in the median, and by about 0.3 e at most, in perchlorates, where our DFT code's match a calculation with all the electrons."}, "notes": ["Sites are numbered by element in the order of the structure's list, and are given only where an element's atoms differ by 0.05 e or more.", "A Bader charge is not an oxidation state: in a salt it's usually smaller, and in an alloy it also counts how the atoms share the space.", "Our own script averages the atoms' charges, and gives any maximum of the density on a bond between two like atoms of a non-metal or metalloid to those atoms.", "Electrons between the atoms, as in an electride, count as an atom's unless the density has a maximum there.", "The remaining notes are on the crystal's structure and ground state.", "r²SCAN puts the magnetic metals Cr, Fe and Co too low in energy beside many of their compounds, so one that has been made can seem unstable, most of all where that element is among its competing phases.", "r²SCAN can give a metal moments that are too large, or that the real one lacks, and can choose the wrong order."], "values": {"mean_charges_e": {"Ca": 1.51, "Fe": 0.47, "B": -0.35}, "charges_of_unlike_sites_e": {"B1": -0.37, "B2": -0.37, "B3": -0.28, "B4": -0.36}, "mean_basin_volumes_Å3": {"Ca": 12.3, "Fe": 11.1, "B": 9.6}}, "structure": {"cell": {"a": 5.624, "b": 11.203, "c": 4.19}, "sites": [["Ca", "4g", 0.1851, 0.3607, 0], ["Fe", "2b", 0, 0, 0.5], ["B", "4h", 0.0272, 0.1868, 0.5], ["B", "4h", 0.1277, 0.5411, 0.5], ["B", "4h", 0.164, 0.6976, 0.5], ["B", "8i", 0.1987, 0.1134, 0.2022]], "relaxed_in": "r²SCAN", "starting_structure": "a calculated one from the Alexandria database"}, "ground_state": {"method": "r²SCAN", "program": "our DFT code", "energy_above_hull_meV_per_atom": 44, "magnetic_order": "antiferromagnetic"}, "run_times": {"this_property": ["Our DFT code, r²SCAN single point with Bader charges (52 atoms, 192 k-points, spin-polarised): 3.9 min on 16 vCPUs (AMD EPYC)."]}}